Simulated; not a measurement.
{"formula": "HfZrTiNi4As4", "space_group": "Pm", "property": "electric field gradients and quadrupole couplings", "method": {"name": "r²SCAN", "program": "our DFT code", "known_error": "In our tests on 74 crystals, 83 quadrupole couplings of various elements lay typically 10% from the measured ones, and within 25% four times in five, though small ones can be far off."}, "notes": ["The gradients are for atoms at rest. Vzz is the tensor's principal value of largest size. A coupling is the size of eQVzz/h, for the isotope's tabulated quadrupole moment Q (Stone, IAEA, INDC(NDS)-0833, 2021). A site's number counts its element's sites in the structure's order.", "Spin–orbit coupling is left out, which can move the gradients at and beside Hf. In our tests it moved some heavy elements' by next to nothing, and Bi's in Bi₂Se₃ by over half.", "The gradient at Ni1, Ni2, Ni3 and Ni4 is less sure than the known error says. In our repeats of gradients over 0.3 × 10²¹ V/m² that passed our other checks, our DFT code's and VASP's sizes differed by over a quarter at 17 of 48 sites of Ni and 12 of 44 of Ir, against 4% of all others."], "caution": "Some of these results are doubtful; see the notes after them.", "structure": {"cell": {"a": 6.352, "b": 3.773, "c": 7.128, "beta": 90.2}, "sites": [["Hf", "1a", 0, 0, 0], ["Zr", "1b", 0.4627, 0.5, 0.51], ["Ti", "1b", 0.9515, 0.5, 0.3734], ["Ni", "1a", 0.1194, 0, 0.6298], ["Ni", "1a", 0.6282, 0, 0.2459], ["Ni", "1b", 0.3333, 0.5, 0.1338], ["Ni", "1b", 0.864, 0.5, 0.7468], ["As", "1a", 0.2378, 0, 0.3137], ["As", "1a", 0.7508, 0, 0.5757], ["As", "1b", 0.2429, 0.5, 0.8166], ["As", "1b", 0.7061, 0.5, 0.0626]], "relaxed_in": "r²SCAN", "starting_structure": "a calculated one from the Open Quantum Materials Database"}, "values": {"sites": {"Hf": {"Vzz_1e21_V_per_m2": -13.9, "asymmetry": 0.93, "isotope": "177Hf", "quadrupole_coupling_size_MHz": 1132, "highest_NQR_line_MHz": 220}, "Zr": {"Vzz_1e21_V_per_m2": -2.83, "asymmetry": 0.52, "isotope": "91Zr", "quadrupole_coupling_size_MHz": 12.0, "highest_NQR_line_MHz": 3.45}, "Ti": {"Vzz_1e21_V_per_m2": -2.16, "asymmetry": 0.31, "isotope": "49Ti", "quadrupole_coupling_size_MHz": 12.9, "highest_NQR_line_MHz": 2.73}, "Ni1": {"Vzz_1e21_V_per_m2": 3.44, "asymmetry": 0.25, "isotope": "61Ni", "quadrupole_coupling_size_MHz": 13.5, "highest_NQR_line_MHz": 6.81}, "Ni2": {"Vzz_1e21_V_per_m2": 2.08, "asymmetry": 0.21, "isotope": "61Ni", "quadrupole_coupling_size_MHz": 8.17, "highest_NQR_line_MHz": 4.11}, "Ni3": {"Vzz_1e21_V_per_m2": -1.63, "asymmetry": 0.23, "isotope": "61Ni", "quadrupole_coupling_size_MHz": 6.38, "highest_NQR_line_MHz": 3.22}, "Ni4": {"Vzz_1e21_V_per_m2": -1.69, "asymmetry": 0.64, "isotope": "61Ni", "quadrupole_coupling_size_MHz": 6.6, "highest_NQR_line_MHz": 3.52}, "As1": {"Vzz_1e21_V_per_m2": 5.19, "asymmetry": 0.39, "Vzz_axis": "at 56° to its shortest bond (to Ni)", "isotope": "75As", "quadrupole_coupling_size_MHz": 39.0, "highest_NQR_line_MHz": 20.0}, "As2": {"Vzz_1e21_V_per_m2": 10.9, "asymmetry": 0.18, "Vzz_axis": "towards a neighbouring Ni", "isotope": "75As", "quadrupole_coupling_size_MHz": 81.7, "highest_NQR_line_MHz": 41.1}, "As3": {"Vzz_1e21_V_per_m2": -14.2, "asymmetry": 0.53, "Vzz_axis": "towards a neighbouring Zr", "isotope": "75As", "quadrupole_coupling_size_MHz": 107, "highest_NQR_line_MHz": 55.8}, "As4": {"Vzz_1e21_V_per_m2": -4.73, "asymmetry": 0.86, "Vzz_axis": "along b", "isotope": "75As", "quadrupole_coupling_size_MHz": 35.6, "highest_NQR_line_MHz": 19.9}}}, "ground_state": {"method": "r²SCAN", "program": "our DFT code", "energy_above_hull_meV_per_atom": 23, "magnetic_order": "none"}, "notes_on_the_results": {"notes": ["By Löwdin's projections, As1's p orbital along the axis of Vzz holds 1.32 electrons, and the two across it 1.33 each on average; As2's p orbital along the axis of Vzz holds 1.25 electrons, and the two across it 1.34 each on average; As3's p orbital along the axis of Vzz holds 1.37 electrons, and the two across it 1.25 each on average. These counts move charge from anions to cations, so they compare only between sites with like neighbours, and to about 0.03 electron. In our tests an imbalance of under 0.2 electron followed the gradient poorly.", "At Hf, Zr, Ti, Ni1, Ni2, Ni3 and Ni4, a coarser mesh of k-points may change the gradient by up to a quarter, or by 0.04 × 10²¹ V/m² where it is small.", "Where the asymmetry is near 1, Vzz's sign and axis say little."]}, "run_times": {"this_property": ["Our DFT code, r²SCAN single point with electric field gradients, 2 runs (11 atoms): 31 s (512 k-points) and 52 s (1,092 k-points) on 16 vCPUs (AMD EPYC).", "Our DFT code, r²SCAN single point (11 atoms, 512 k-points): 47 s on 16 vCPUs (AMD EPYC).", "Together these used 35 vCPU-minutes."]}}